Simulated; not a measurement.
{"formula": "BaNdCo2O5", "space_group": "P4/mmm", "property": "Bader charges", "method": {"name": "r²SCAN+U (U = 2.3 eV on Co), with Bader's analysis of the density", "program": "our DFT code", "known_error": "In our tests on ten compounds of lanthanides with 4f in the core, our DFT code's charge on the lanthanide was 0.03 to 0.08 e higher than VASP's, and no other element's differed by more."}, "notes": ["A Bader charge is not an oxidation state: in a salt it's usually smaller, and in an alloy it also counts how the atoms share the space.", "Our own script averages the atoms' charges, and gives any maximum of the density on a bond between two like atoms of a non-metal or metalloid to those atoms.", "Electrons between the atoms, as in an electride, count as an atom's unless the density has a maximum there.", "The remaining notes are on the crystal's structure and ground state.", "A real form can lie above another if it is made at high pressure or temperature. DFT can also misrank two forms, as r²SCAN puts rutile above anatase, and hcp Co above bcc.", "Nd is calculated as trivalent, with its 4f electrons held in the core, so their moment and levels are left out. Its PAW file is pslibrary's, regenerated with an added f projector that was set by agreement with VASP.", "r²SCAN+U can choose the wrong magnetic order, or give one to a crystal that really has none.", "With a U, an order of the d orbitals can distort a crystal far more than it really does."], "caution": "The crystal's structure or ground state is in some doubt; see the notes after the results.", "structure": {"cell": {"a": 3.928, "c": 7.66}, "sites": [["Ba", "1a", 0, 0, 0], ["Nd", "1b", 0, 0, 0.5], ["Co", "2h", 0.5, 0.5, 0.2555], ["O", "1c", 0.5, 0.5, 0], ["O", "4i", 0, 0.5, 0.3037]], "relaxed_in": "r²SCAN+U (U = 2.3 eV on Co)", "starting_structure": "a measured one from the Crystallography Open Database"}, "values": {"mean_charges_e": {"Ba": 1.57, "Nd": 2.2, "Co": 1.38, "O": -1.31}, "mean_basin_volumes_Å3": {"Ba": 21.7, "Nd": 15.4, "Co": 9.5, "O": 12.4}}, "ground_state": {"method": "r²SCAN+U", "program": "our DFT code", "energy_above_hull_meV_per_atom": 15, "magnetic_order_without_4f_moments": "antiferromagnetic"}, "notes_on_the_results": {"notes": ["The remaining notes are on the crystal's structure and ground state.", "The crystal's relaxation began in space group Pmmm with 9 atoms in the primitive cell, and ended within 0.03 Å of the higher symmetry of space group P4/mmm.", "Another structure of this formula, one from the Materials Project in space group Fmmm, lies 15 meV per atom below the crystal.", "The crystal comes out as a metal with its U, which suits insulators: a U favours moments, and an order of charges or orbitals that would open a gap can be missed."]}, "run_times": {"this_property": ["Our DFT code, r²SCAN+U single point with Bader charges (9 atoms, 800 k-points, spin-polarised): 90 s on 16 vCPUs (AMD EPYC)."]}}